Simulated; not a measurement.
{"formula": "CaPdF5", "space_group": "C2/c", "property": "band gap and magnetic moments under pressure", "method": {"name": "r²SCAN, from cells of slightly less and more volume with the shape and atoms relaxed, at 0 K", "program": "dft", "known_error": "In our tests of r²SCAN on nine mostly stiff crystals without moments, the gap's dE/d ln V was on average 1.0 eV from the measured one and its dE/dP 7 meV per GPa, though a soft crystal's error per GPa can be many times that, and those tests say nothing of a magnet's slopes."}, "notes": ["The remaining notes are on the crystal's structure and ground state.", "r²SCAN can choose the wrong magnetic order, or give one to a crystal that really has none."], "caution": "Some of these results are doubtful; see the notes after them.", "values": {"gap_slope_with_pressure_meV_per_GPa": -22.7, "gap_slope_with_log_volume_eV": 1.71, "least_direct_gap_slope_with_log_volume_eV": 1.15, "log_moment_slope_with_log_volume": 0.45, "hydrostatic_bulk_modulus_GPa": 75.5}, "structure": {"cell": {"a": 9.207, "b": 6.43, "c": 8.121, "beta": 116.32}, "sites": [["Ca", "4e", 0, 0.4574, 0.25], ["Pd", "4a", 0, 0, 0], ["F", "4e", 0, 0.0973, 0.25], ["F", "8f", 0.0081, 0.3055, -0.028], ["F", "8f", 0.2338, 0.0145, 0.6202]], "relaxed_in": "r²SCAN", "starting_structure": "a calculated one from the Open Quantum Materials Database"}, "ground_state": {"method": "r²SCAN", "program": "dft", "energy_above_hull_meV_per_atom": 23, "band_gap_eV": 1.03, "magnetic_order": "antiferromagnetic"}, "notes_on_the_results": {"notes": ["With 2% less and more volume (steps of 0.02 in ln V), and the shape and atoms relaxed, in the same magnetic order, the pressure changes by +1.57 and −1.45 GPa, which is a bulk modulus of 75.5 GPa. Each 1% of volume changes a by 0.28%, b by 0.35% and c by 0.36%, and the angles too.", "The r²SCAN gap changes by −33 meV when squeezed and by +36 meV when stretched, so dE/d ln V is 1.71 eV and dE/dP is −22.7 meV per GPa.", "The least direct gap changes by −23 meV when squeezed and by +23 meV when stretched, so its dE/d ln V is 1.15 eV and its dE/dP is −15.2 meV per GPa.", "The integral of the spin density's size, which is 0.11 μB per atom, changes by −0.88% when squeezed and by +0.92% when stretched, so d ln m/d ln V is 0.45.", "Its elastic constants didn't settle whether the structure is mechanically stable, and these results are for it with its symmetry kept.", "The remaining notes are on the crystal's structure and ground state.", "The crystal's relaxation moved far from the starting structure.", "Without a U, the gap in r²SCAN of a compound with moments on an open d shell can be several times too narrow."]}, "run_times": {"this_property": ["r²SCAN relaxation in a fixed cell, 7 runs (14 atoms, 189 k-points, spin-polarised): from 52 s (3 steps) to 81 s (5 steps) on 16 vCPUs (Intel Xeon), summing to 7.7 min.", "r²SCAN single point with band energies, 3 runs (14 atoms, 189 k-points, spin-polarised): from 26 s (bands at 100 k-points) to 38 s (bands at 82 k-points) on 16 vCPUs (Intel Xeon), summing to 96 s.", "Together these used 2.5 vCPU-hours."]}}